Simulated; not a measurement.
{"formula": "Y4IrGe3", "space_group": "Pmm2", "property": "Bader charges", "method": {"name": "r²SCAN, with Bader's analysis of the density", "program": "our DFT code", "known_error": "In our tests on over 100 crystals, our DFT code's and VASP's mean charges of an element differed by 0.01 e in the median, and by about 0.3 e at most, in perchlorates, where our DFT code's match a calculation with all the electrons."}, "notes": ["Sites are numbered by element in the order of the structure's list, and are given only where an element's atoms differ by 0.05 e or more.", "A Bader charge is not an oxidation state: in a salt it's usually smaller, and in an alloy it also counts how the atoms share the space.", "Our own script averages the atoms' charges, and gives any maximum of the density on a bond between two like atoms of a non-metal or metalloid to those atoms.", "Electrons between the atoms, as in an electride, count as an atom's unless the density has a maximum there.", "The values leave out spin–orbit coupling."], "values": {"mean_charges_e": {"Y": 1.6, "Ir": -2.1, "Ge": -1.43}, "charges_of_unlike_sites_e": {"Y1": 1.6, "Y2": 1.59, "Y3": 1.56, "Y4": 1.65, "Ge1": -1.47, "Ge2": -1.38, "Ge3": -1.44}, "mean_basin_volumes_Å3": {"Y": 16.5, "Ir": 31.3, "Ge": 27.7}}, "structure": {"cell": {"a": 3.998, "b": 4.197, "c": 10.755}, "sites": [["Y", "1a", 0, 0, 0], ["Y", "1b", 0, 0.5, 0.4867], ["Y", "1c", 0.5, 0, 0.7125], ["Y", "1d", 0.5, 0.5, 0.2175], ["Ir", "1a", 0, 0, 0.274], ["Ge", "1b", 0, 0.5, 0.7687], ["Ge", "1c", 0.5, 0, 0.4322], ["Ge", "1d", 0.5, 0.5, 0.9305]], "relaxed_in": "r²SCAN", "starting_structure": "a calculated one from the Alexandria database"}, "ground_state": {"method": "r²SCAN", "program": "our DFT code", "energy_above_hull_meV_per_atom": 64, "magnetic_order": "none"}, "repeats": [{"of": "Bader's analysis", "report": ["The program critic2 divided VASP's r²SCAN density of our DFT code's structure among the atoms by Bader's method.", "Bader charges, in e, as each element's mean: Y +1.59, Ir −2.09 and Ge −1.42.", "Where an element's atoms differ, their charges by site are: Y1 +1.59, Y2 +1.58, Y3 +1.55, Y4 +1.64, Ge1 −1.46, Ge2 −1.36 and Ge3 −1.43."]}], "run_times": {"this_property": ["Our DFT code, r²SCAN single point with Bader charges (8 atoms, 486 k-points): 34 s on 4 vCPUs (AMD EPYC)."]}}